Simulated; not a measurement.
{"formula": "Ba6As3N", "space_group": "R-3", "property": "Bader charges", "method": {"name": "r²SCAN+rVV10, with Bader's analysis of the density", "program": "our DFT code", "known_error": "In our tests on over 100 crystals, our DFT code's and VASP's mean charges of an element differed by 0.01 e in the median, and by about 0.3 e at most, in perchlorates, where our DFT code's match a calculation with all the electrons."}, "notes": ["Sites are numbered by element in the order of the structure's list, and are given only where an element's atoms differ by 0.05 e or more.", "A Bader charge is not an oxidation state: in a salt it's usually smaller, and in an alloy it also counts how the atoms share the space.", "Our own script averages the atoms' charges, and gives any maximum of the density on a bond between two like atoms of a non-metal or metalloid to those atoms."], "caution": "The crystal's structure or ground state is in some doubt; see the notes after the results.", "values": {"mean_charges_e": {"Ba": 1.26, "As": -1.9, "N": -1.88}, "charges_of_unlike_sites_e": {"N1": -1.83, "N2": -1.92}, "mean_basin_volumes_Å3": {"Ba": 32.9, "As": 53.1, "N": 22.9}}, "structure": {"cell": {"a": 13.621, "c": 14.175}, "sites": [["Ba", "18f", 0.036, 0.1954, 0.3978], ["Ba", "18f", 0.0349, 0.1916, 0.904], ["As", "18f", 0.0524, 0.2723, 0.1765], ["N", "3a", 0, 0, 0], ["N", "3b", 0, 0, 0.5]], "relaxed_in": "r²SCAN+rVV10", "starting_structure": "a calculated one from the Alexandria database"}, "ground_state": {"method": "r²SCAN+rVV10", "program": "our DFT code", "energy_above_hull_meV_per_atom": 90, "magnetic_order": "none"}, "notes_on_the_results": {"notes": ["The remaining notes are on the crystal's structure and ground state.", "At its size, the gap in r²SCAN+rVV10 is typically 20 to 40% too narrow, by our tests, and can be under half the real one."]}, "run_times": {"this_property": ["Our DFT code, r²SCAN+rVV10 single point with Bader charges (20 atoms, 54 k-points): 21 s on 16 vCPUs (AMD EPYC)."]}}